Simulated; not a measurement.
{"formula": "Sc5NiIr4", "space_group": "P4/mmm", "property": "orbital make-up of the electronic states", "method": {"name": "r²SCAN, with Löwdin's projections of the states", "program": "our DFT code", "known_error": "In our tests on 61 crystals, our DFT code and VASP agreed within 0.05 eV on a centre and 1 point on a share nine times in ten, but another choice of orbitals often changes a share by 10 to 60% of itself, and typically moves a centre by 0.1 eV, or by 0.3 for an early metal's d and 0.7 for a metal's p."}, "notes": ["Our DFT code projects the states on free atoms' orbitals, made orthogonal by Löwdin's method, and our own script averages over energy, so counts and shares are approximate.", "A shell's centre is the mean energy of the middle 80% of its filled states, over all its element's atoms, and its marks are the means around their 10% and 90% points. Its count includes its share of the bonds, so a formally empty shell has one too.", "Energies are from the Fermi level, and states are counted down to −12 eV, or −17 for Sc 3d. A shell may have gaps between its marks, so its centre is a mean and needn't be a level. Weight in a distant band can pull a mark far out, and the centre too.", "Densities of states are of both spins, and are converged to about 5%, except beside narrow peaks and in dips. Those at the Fermi level are averaged over about 0.1 eV, so beside a steep edge they take in its tail.", "The rest of the states lies in shells that aren't named, such as most elements' outer s, or in no orbital, as between the atoms. Most metals' empty p shells aren't projected on, so their neighbours' counts and shares take in part of that weight.", "The d shell of Sc is wide enough to take in part of the neighbours' states, so its weight in the filled states and at the Fermi level can be too high.", "These states are calculated without spin–orbit coupling, which would split Ir 5d."], "caution": "The crystal's structure or ground state is in some doubt; see the notes after the results.", "structure": {"cell": {"a": 3.17, "c": 16.325}, "sites": [["Sc", "1a", 0, 0, 0], ["Sc", "2g", 0, 0, 0.2014], ["Sc", "2g", 0, 0, 0.4027], ["Ni", "1d", 0.5, 0.5, 0.5], ["Ir", "2h", 0.5, 0.5, 0.1008], ["Ir", "2h", 0.5, 0.5, 0.3032]], "relaxed_in": "r²SCAN", "starting_structure": "a calculated one from the Alexandria database"}, "values": {"filled_shells": {"Sc 3d": {"electrons_per_atom": 1.9, "centre_eV": -2.79, "lower_mark_eV": -4.7, "upper_mark_eV": -0.8}, "Ni 3d": {"electrons_per_atom": 8.9, "centre_eV": -2.07, "lower_mark_eV": -2.9, "upper_mark_eV": -1.3}, "Ir 5d": {"electrons_per_atom": 8.1, "centre_eV": -3.04, "lower_mark_eV": -4.4, "upper_mark_eV": -1.7}}, "states_at_the_fermi_level_per_eV_per_atom": 0.31, "mean_states_per_eV_per_atom_in_ranges_from_the_fermi_level": {"−1.5 to 0 eV": 0.43, "−0.3 to 0 eV": 0.39, "0 to 0.3 eV": 0.31, "0 to 1.5 eV": 0.62}, "shares_at_the_fermi_level_percent": {"Sc 3d": 32, "Ir 5d": 23, "Ni 3d": 15, "the rest": 30}, "states_at_the_fermi_level_per_eV_per_atom_of_its_element": {"Sc 3d": 0.2, "Ni 3d": 0.48, "Ir 5d": 0.18}}, "ground_state": {"method": "r²SCAN", "program": "our DFT code", "energy_above_hull_meV_per_atom": 13, "magnetic_order": "antiferromagnetic"}, "notes_on_the_results": {"notes": ["Within 1.5 eV of the Fermi level the density of states, per eV and atom and averaged over about 0.1 eV, is highest (0.94) at +1.30 eV. Within 1.5 eV of the Fermi level it is lowest (0.26) at −0.40 eV.", "The remaining notes are on the crystal's structure and ground state.", "DFT often gives a metal weak moments that the real one lacks, so this one's may not be real."]}, "run_times": {"this_property": ["Our DFT code, r²SCAN single point with density of states, 3 runs (20 atoms, 1,323-point k-mesh for the density of states, spin-polarised): from 85 s (363 k-points) to 4.2 min (867 k-points) on 16 vCPUs (AMD EPYC), summing to 8.1 min."]}}